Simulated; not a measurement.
{"formula": "K2MgV2O7", "space_group": "P4_2/mnm", "property": "lattice thermal conductivity", "of": {"temperature_K": 600}, "method": {"name": "the phonons' Boltzmann equation with three-phonon, four-phonon and isotope scattering, and wave-like tunnelling between branches, on forces from r²SCAN", "program": "The DFT code, phono3py 4.13 and FourPhonon 1.3, with our own scripts for the force constants", "known_error": "In our tests near 300 K, some in PBEsol, crystals that were too anharmonic for this method or had imaginary modes came out at 0.3 to 4 times the measured value."}, "notes": ["An element's sites are numbered in the order in which the structure lists them.", "Wavevectors q are in the reciprocal axes of the conventional cell.", "The remaining notes are on the crystal's structure and ground state.", "In a chromate or an alkali metal's vanadate, the gap in r²SCAN can be too wide, as four were by 15 to 23% in our tests."], "caution": "Some of these results are doubtful; see the notes after them.", "values": {"conductivity_W_per_m_K": null}, "structure": {"cell": {"a": 8.368, "c": 11.354}, "sites": [["K", "4f", 0.1459, 0.1459, 0], ["K", "4g", 0.3189, 0.6811, 0], ["Mg", "4d", 0, 0.5, 0.25], ["V", "8j", 0.3579, 0.3579, 0.2114], ["O", "4e", 0, 0, 0.3457], ["O", "8j", 0.359, 0.359, 0.3565], ["O", "16k", 0.0891, 0.676, 0.3433]], "relaxed_in": "r²SCAN", "starting_structure": "a measured one from the Crystallography Open Database"}, "ground_state": {"method": "r²SCAN", "program": "dft", "energy_above_hull_meV_per_atom": 0, "magnetic_order": "none"}, "notes_on_the_results": {"notes": ["The conductivity isn't settled, since at 600 K the calculated widths of its phonons are on average 19.7% of their frequencies, counting none as over 100%, and we trust this perturbation theory only up to 8%. Without four-phonon scattering, whose calculated rates are unsure once they are so high, the mean width would be 10.5%. The fitted force constants give no imaginary phonon.", "The solution itself came to 0.83 W/(m K), as a mean over directions. That and the figures below may be far off, and count as no values. In our tests, crystals that were too anharmonic mostly came out at 0.4 to 0.9 times their measured conductivities, but CuI at 4 times. The force constants were fitted to the forces in 30 randomly displaced supercells, with Born charges found by perturbation theory with r²SCAN.", "By direction, the solution came to 0.98 W/(m K) in the plane of a and b, and 0.52 along c.", "The heat capacity is 2.28 MJ/(m³ K). In displacements as large as classical thermal motion's, the cubic forces are 22% of the harmonic ones. The strongest bonds set that figure, which says little of a loosely held atom. Over all the modes, most of which carry little heat, the phonons' widths are on average 19.7% of their frequencies, and would be 10.5% without four-phonon scattering. Four-phonon collisions make 34% of the scattering of those that carry the heat.", "Half of the heat is carried by phonons below 174 cm⁻¹, and nine tenths below 497, in a spectrum that reaches 1001 and whose widest gap runs from 555 to 768. Half is carried by free paths of over 0.61 nm, in modes that hold 3.2% of the heat capacity. Half is carried by phonons that are faster than 2.2 km/s, and half by those that live longer than 0.29 ps. These medians follow whichever modes still carry the heat, so more scattering can raise them.", "By frequency, in steps of 100 cm⁻¹ from zero, the shares of the heat are 44, 10, 15, 13, 7, 1, 0, 1 and 3%, with 5% above 900. By branch, counted from the lowest at each wavevector, the first 6 carry 8, 19, 2, 0, 0 and 1%, and the other 138 together 70%.", "These are the 8 modes with the largest shares of the heat on this mesh of 75 wavevectors, each with its number of equivalent wavevectors, its frequency, speed and lifetime, and their joint share: branch 2 at q = (1/5, 0, 0), ×4, 26 cm⁻¹, 3.0 km/s, 7.3 ps, 14.9%; branch 7 at q = (0, 0, 1/3), ×2, 44 cm⁻¹, 4.3 km/s, 1.6 ps, 4.5%; branch 1 at q = (1/5, 0, 1/3), ×8, 34 cm⁻¹, 2.2 km/s, 1.0 ps, 2.3%; branch 2 at q = (1/5, 0, 1/3), ×8, 34 cm⁻¹, 2.6 km/s, 0.69 ps, 2.2%; branch 1 at q = (1/5, 0, 0), ×4, 18 cm⁻¹, 2.2 km/s, 1.6 ps, 1.8%; branch 3 at q = (1/5, 0, 0), ×4, 37 cm⁻¹, 3.3 km/s, 0.61 ps, 1.5%; branch 1 at q = (1/5, 1/5, 0), ×4, 26 cm⁻¹, 2.2 km/s, 1.5 ps, 1.4%; branch 2 at q = (1/5, 1/5, 0), ×4, 26 cm⁻¹, 2.5 km/s, 1.0 ps, 1.2%. The modes nearest Γ also stand for the longer waves that the mesh misses, so their shares, and those of the lowest frequencies, depend on the mesh. The four-phonon rates are sampled at random, so the lifetime and share of a mode that is scattered mostly that way can be far off.", "It would be 19% higher without four-phonon scattering, the same with one isotope of each element, and the same by relaxation times, which treat every collision as resisting the flow. Tunnelling between modes gives 75% of it, or 0.62 W/(m K), which is left out of the shares of the heat above. Our own correction for the longest sound waves, which phono3py's mesh samples poorly, gives 3% of the conductivity. In grains of 100 nm, whose walls scatter every phonon, it is 0.82 W/(m K), or 99% as much. That includes 0.62 W/(m K) of tunnelling, which was calculated again with the walls' scattering added to the modes' widths. Of the heat in those grains, tunnelling aside, half is carried below 185 cm⁻¹ and nine tenths below 513, and the lowest three branches carry 26%. With tunnelling, the conductivity within such a grain is 0.97 W/(m K) along a, 0.97 along b and 0.51 along c. Tunnelling isn't calculated again for the mean values without four-phonon scattering and with one isotope of each element, but is held at 0.62 W/(m K).", "By the fitted force constants, the lowest optical mode at Γ is 44 cm⁻¹, moving the atoms mostly perpendicular to c, with 96% of its kinetic energy on K (90% on K2); and the lowest mode of the waves that double the cell, at Z, is 28 cm⁻¹, moving the atoms mostly perpendicular to c, with 39% of its kinetic energy on O (23% on O3 and 10% on O2), 35% on V and 18% on K. Under 40 cm⁻¹ the fit can be off by tens of cm⁻¹, and can hide a weak instability. A mode can be low because its atoms are heavy, so these shares needn't show which atom is held most loosely.", "At 600 K its phonons are strongly damped. Heat then also shifts their frequencies, which is left out, and can change the value by a third or more.", "A separate calculation of its harmonic spectrum, by frozen waves, found no imaginary mode at its own wavevectors."]}, "run_times": {"this_property": ["Drawing of randomly displaced supercells: 4 s on 4 vCPUs (AMD EPYC).", "r²SCAN single point, 34 runs: from 11 s (144 atoms, 1 k-point) to 50 s (240 atoms, 2 k-points) on 16 vCPUs, summing to 16 min.", "r²SCAN DFPT permittivity and Born charges with their ground state (48 atoms, 18 k-points, further k-points of its own for the field's response): 26 s on 16 vCPUs (AMD EPYC).", "phono3py and FourPhonon, phonon Boltzmann transport with three-phonon scattering and randomly sampled four-phonon processes, after a fit of force constants to given forces (48 atoms, 75 three-phonon q-points): 4.0 min on 16 vCPUs (AMD EPYC).", "Together these used 5.4 vCPU-hours."]}}